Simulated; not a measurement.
{"formula": "PbNiF6", "space_group": "R-3", "property": "phonon spectrum", "method": {"name": "harmonic phonons by finite displacements in r²SCAN+U", "program": "The DFT code for the forces and phonopy 4.13 for the interpolation, with our own scripts for the force constants and sums", "known_error": "In our tests of r²SCAN on magnetic insulators, mostly with a U, the highest optical frequency at Γ, without any longitudinal shift, was typically 1% from the measured one and at worst 35% (17 crystals), and the entropy, which lacks the spins' part, up to 22% too low (4)."}, "notes": ["The force constants are from frozen waves at 20 distinct wavevectors, on a superlattice that is at least 15 Å across.", "Its magnetic state has less symmetry than its space group, as has any distortion that comes with it, which can split modes, and where it makes two kinds of one named point, the softer is listed.", "The LO–TO splitting is from Born charges and ε∞ found by perturbation theory with PBEsol+U, on the crystal as relaxed in PBEsol+U, with a U of 6.2 eV on Ni, so the longitudinal modes and the highest frequency are less sure than the rest.", "The optical frequencies at Γ are without the shift of the longitudinal modes.", "The sums over the modes are given whether or not the crystal survives to each temperature, and leave out anharmonicity, thermal expansion and the spins' part.", "An instability between the calculated wavevectors could be missed, as could a weak one to a uniform strain.", "The Debye temperature is that of a Debye spectrum with the same mean frequency, and can lie far from the usual one, which rests on the sound waves.", "The dispersion's lines are in the reciprocal axes of the conventional cell, and run from Γ up to the wave that doubles the primitive cell. A point with * is interpolated, which is least sure for the lowest branches, and can make a real mode imaginary. At ζ = 0 the longitudinal modes have their shift for that direction. The moments make some equivalent directions unlike. Each line is only one of those, and its indices don't say which.", "Wavevectors q are in the reciprocal axes of the conventional cell.", "The vibrations are calculated without spin–orbit coupling, which can shift them with such heavy atoms.", "The remaining notes are on the crystal's structure and ground state.", "In our tests on five chlorides and bromides, the gap in r²SCAN with a U was up to 1.5 eV too narrow. We have tested no fluoride, whose gap may be several eV too narrow.", "r²SCAN+U can choose the wrong magnetic order, or give one to a crystal that really has none."], "values": {"has_imaginary_modes": false, "highest_frequency_cm-1": 565, "optical_frequencies_at_gamma_cm-1": [131, 131, 136, 136, 154, 168, 168, 193, 232, 240, 270, 271, 316, 316, 319, 418, 419, 490, 497, 497, 535], "highest_longitudinal_frequency_at_gamma_cm-1": 565, "frequencies_at_zone_boundary_cm-1": {"q = (0, 1/2, 1)": [51, 53, 73, 126, 128, 133, 143, 149, 171, 173, 203, 220, 225, 247, 281, 319, 331, 357, 420, 491, 494, 496, 512, 528], "q = (1/2, 0, 1/2)": [68, 80, 100, 106, 114, 119, 138, 156, 167, 196, 199, 222, 247, 264, 289, 298, 311, 342, 441, 447, 475, 477, 538, 555], "q = (0, 0, 3/2)": [75, 75, 98, 110, 110, 141, 141, 153, 182, 182, 206, 211, 258, 258, 273, 316, 316, 322, 445, 445, 478, 478, 539, 562]}, "dispersion_cm-1": {"(ζ, 0, 0)": {"ζ = 0": [0, 0, 0, 131, 136, 136, 143, 154, 168, 180, 193, 232, 240, 270, 271, 316, 319, 344, 418, 419, 490, 497, 535, 560], "ζ = 3/8*": [53, 63, 79, 119, 122, 132, 138, 154, 163, 184, 208, 221, 243, 259, 283, 308, 313, 347, 431, 445, 480, 489, 536, 551], "ζ = 3/4": [47, 75, 91, 113, 119, 132, 145, 159, 169, 186, 197, 214, 256, 259, 274, 311, 323, 334, 438, 446, 477, 493, 533, 553], "ζ = 9/8*": [54, 60, 85, 117, 123, 135, 142, 159, 177, 180, 200, 218, 256, 263, 266, 317, 320, 328, 430, 448, 482, 489, 536, 558], "ζ = 3/2": [51, 53, 73, 126, 128, 133, 143, 149, 171, 173, 203, 220, 225, 247, 281, 319, 331, 357, 420, 491, 494, 496, 512, 528]}, "(ζ, ζ, 0)": {"ζ = 0": [0, 0, 0, 131, 136, 136, 143, 154, 168, 180, 193, 232, 240, 270, 271, 316, 319, 344, 418, 419, 490, 497, 535, 560], "ζ = 1/6*": [34, 58, 64, 117, 127, 138, 142, 153, 170, 175, 203, 226, 247, 264, 274, 311, 314, 346, 428, 435, 482, 494, 536, 553], "ζ = 1/4": [48, 74, 87, 114, 122, 131, 137, 144, 170, 186, 212, 216, 249, 260, 268, 309, 322, 345, 439, 442, 476, 493, 534, 549], "ζ = 1/3*": [61, 73, 82, 114, 122, 132, 136, 143, 171, 191, 203, 213, 250, 255, 264, 312, 336, 343, 436, 457, 481, 493, 528, 543], "ζ = 1/2": [51, 53, 73, 126, 128, 133, 143, 149, 171, 173, 203, 220, 225, 247, 281, 319, 331, 357, 420, 491, 494, 496, 512, 528]}, "(0, 0, ζ)": {"ζ = 0": [0, 0, 0, 131, 131, 136, 136, 168, 168, 174, 215, 232, 240, 270, 271, 316, 316, 326, 418, 419, 497, 497, 535, 565], "ζ = 3/8*": [22, 22, 34, 131, 131, 134, 134, 171, 171, 172, 210, 231, 247, 269, 269, 316, 316, 326, 422, 422, 495, 495, 536, 565], "ζ = 3/4*": [45, 45, 64, 125, 125, 136, 136, 167, 177, 177, 203, 225, 259, 265, 265, 316, 316, 324, 430, 430, 489, 489, 537, 564], "ζ = 9/8*": [65, 65, 88, 116, 116, 139, 140, 159, 181, 181, 203, 217, 260, 260, 269, 316, 316, 323, 440, 440, 482, 482, 538, 563], "ζ = 3/2": [75, 75, 98, 110, 110, 141, 141, 153, 182, 182, 206, 211, 258, 258, 273, 316, 316, 322, 445, 445, 478, 478, 539, 562]}}, "density_of_states": {"bin_width_cm-1": 40, "percent_of_modes": [1, 9, 7, 16, 10, 8, 11, 6, 7, 0, 4, 5, 7, 8, 0]}, "mean_frequency_cm-1": 264, "mean_frequency_by_element_cm-1": {"Pb": 140, "Ni": 232, "F": 290}, "debye_temperature_of_the_mean_frequency_K": 506, "widest_gap_cm-1": 61, "branch_groups": [{"branches": 3, "range_cm-1": [0, 100], "kinetic_energy_percent": {"Pb": 64, "F": 26}}, {"branches": 12, "range_cm-1": [106, 289], "kinetic_energy_percent": {"F": 83, "Ni": 12}}, {"branches": 3, "range_cm-1": [298, 357], "kinetic_energy_percent": {"F": 55, "Ni": 40}}, {"branches": 4, "range_cm-1": [418, 497], "kinetic_energy_percent": {"F": 94}}, {"branches": 2, "range_cm-1": [512, 565], "kinetic_energy_percent": {"F": 94}}], "zero_point_energy_meV_per_atom": 49.0, "vibrational_free_energy_meV_per_atom": {"50 K": 49, "100 K": 46, "200 K": 32, "298 K": 10, "600 K": -98, "1000 K": -300}, "vibrational_entropy_J_per_K_mol_atoms": {"50 K": 2.4, "100 K": 7.8, "200 K": 18.0, "298 K": 25.9, "600 K": 41.9, "1000 K": 54.3}, "isochoric_heat_capacity_J_per_K_mol_atoms": {"50 K": 4.7, "100 K": 11.0, "200 K": 18.2, "298 K": 21.3, "600 K": 23.9, "1000 K": 24.6}, "isochoric_specific_heat_at_298_K_J_per_g_K": 0.448, "mean_on_site_force_constant_N_per_m": {"Pb": 450, "Ni": 228, "F": 119}, "rms_displacement_along_one_axis_at_298_K_Å": {"Pb": 0.089, "Ni": 0.091, "F": 0.122}, "rms_displacement_along_one_axis_at_0_K_Å": {"Pb": 0.032, "Ni": 0.042, "F": 0.066}, "rms_displacement_by_axis_at_298_K_Å": {"Pb": {"c": 0.084, "perpendicular to c": 0.091}, "Ni": {"c": 0.086, "perpendicular to c": 0.094}, "F": {"c": 0.127, "perpendicular to c": 0.12}}}, "structure": {"cell": {"a": 5.115, "c": 14.218}, "sites": [["Pb", "3a", 0, 0, 0], ["Ni", "3b", 0, 0, 0.5], ["F", "18f", 0.0096, 0.3573, 0.2485]], "relaxed_in": "r²SCAN+U (U = 2.4 eV on Ni)", "starting_structure": "a measured one from the Crystallography Open Database"}, "ground_state": {"method": "r²SCAN+U", "program": "dft", "energy_above_hull_meV_per_atom": 0, "magnetic_order": "antiferromagnetic"}, "notes_on_the_results": {"notes": ["The zone's boundary is listed only where a wave doubles the cell. The softest mode there has 64% of its kinetic energy on Pb, 20% on F and 16% on Ni.", "The forces are those of its calculated antiferromagnetic order at 0 K."]}, "run_times": {"this_property": ["r²SCAN+U single point, 270 runs (spin-polarised): from 13 s (16 atoms, 128 k-points) to 5.8 min (64 atoms, 32 k-points) on 16 vCPUs, summing to 7.2 h.", "PBEsol+U single point (16 atoms, 48 k-points, spin-polarised): 21 s on 4 vCPUs (AMD EPYC).", "PBEsol+U single point (16 atoms, 168 k-points, spin-polarised): 14 s on 16 vCPUs (AMD EPYC).", "PBEsol+U relaxation (16 atoms, 48 k-points, spin-polarised, 7 steps): 10 s on 16 vCPUs (AMD EPYC).", "PBEsol+U single point with band energies, 2 runs (16 atoms, 168 k-points, spin-polarised): 16 s (bands at 29 k-points) and 19 s (bands at 154 k-points) on 16 vCPUs (AMD EPYC).", "PBEsol+U DFPT permittivity and Born charges with their ground state (16 atoms, 72 k-points, further k-points of its own for the field's response, spin-polarised): 58 s on 16 vCPUs (AMD EPYC).", "phonopy, phonon spectrum and thermal properties from given force constants (8 atoms): 6 s on 4 vCPUs (AMD EPYC).", "phonopy, phonon density of states from given force constants (8 atoms): 3 s on 4 vCPUs (AMD EPYC).", "phonopy, phonon dispersion from given force constants (8 atoms): 1 s on 4 vCPUs (AMD EPYC).", "Together these used 115 vCPU-hours."]}}